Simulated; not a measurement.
{"formula": "MgZn2Br6·6H2O", "space_group": "Immm", "property": "orbital make-up of the electronic states", "method": {"name": "r²SCAN+rVV10, with Löwdin's projections of the states", "program": "our DFT code", "known_error": "In our tests on 61 crystals, our DFT code and VASP agreed within 0.05 eV on a centre and 1 point on a share nine times in ten, but another choice of orbitals often changes a share by 10 to 60% of itself, and typically moves a centre by 0.1 eV, or by 0.3 for an early metal's d and 0.7 for a metal's p."}, "notes": ["Our DFT code projects the states on free atoms' orbitals, made orthogonal by Löwdin's method, and our own script averages over energy, so counts and shares are approximate.", "A shell's centre is the mean energy of the middle 80% of its filled states, over all its element's atoms, and its marks are the means around their 10% and 90% points. Its count includes its share of the bonds, so a formally empty shell has one too.", "What a shell has below the lowest energy that is counted, as in the 2s bands of N, O and F, is left out, so its count can be short.", "In our tests against measurement (in arXiv:1505.05245 and arXiv:2007.11150), r²SCAN put the d states of Zn and Cd 1.6 to 3.2 eV too high.", "Energies are from the valence-band top, and states are counted down to −12 eV, or −17 for Zn 3d. A shell may have gaps between its marks, so its centre is a mean and needn't be a level. Weight in a distant band can pull a mark far out, and the centre too.", "The shares of the highest filled and the lowest empty state are means over any states that are degenerate with them. Those within 0.3 eV can differ, since a flatter band nearby can outweigh that state.", "These states are calculated without spin–orbit coupling, which would split Br 4p.", "The remaining notes are on the crystal's structure and ground state.", "In a crystal of molecules, the gap in r²SCAN+rVV10 was typically 35 to 45% narrower than by G₀W₀ in our tests."], "caution": "Some of these results are doubtful; see the notes after them.", "values": {"filled_shells": {"Zn 3d": {"electrons_per_atom": 10.0, "centre_eV": -5.2, "lower_mark_eV": -5.3, "upper_mark_eV": -4.6}, "O 2p": {"electrons_per_atom": 5.1, "centre_eV": -4.09, "lower_mark_eV": -7.6, "upper_mark_eV": -1.2}, "H 1s": {"electrons_per_atom": 0.4, "centre_eV": -6.9, "lower_mark_eV": -8.0, "upper_mark_eV": -3.4}, "Br 4p": {"electrons_per_atom": 5.6, "centre_eV": -1.03, "lower_mark_eV": -3.2, "upper_mark_eV": -0.2}}, "shares_within_0.3_eV_of_the_valence_band_top_percent": {"Br 4p": 92, "O 2p": 5, "Zn 3d": 2, "H 1s": 1}, "shares_within_0.3_eV_of_the_conduction_band_bottom_percent": {"Br 4p": 16, "H 1s": 16, "O 2p": 1, "the rest": 67}, "shares_of_the_highest_filled_state_percent": {"Br 4p": 91, "O 2p": 4, "Zn 3d": 4, "H 1s": 1}, "shares_of_the_lowest_empty_state_percent": {"H 1s": 17, "Br 4p": 14, "O 2p": 1, "the rest": 68}}, "structure": {"cell": {"a": 7.613, "b": 10.109, "c": 10.613}, "sites": [["Mg", "2a", 0, 0, 0], ["Zn", "4j", 0.5, 0, 0.3488], ["O", "4i", 0, 0, 0.193], ["O", "8n", 0.1878, 0.1465, 0], ["H", "8l", 0, 0.0784, 0.2457], ["H", "16o", 0.2632, 0.1615, 0.0725], ["Br", "4f", 0.2449, 0.5, 0], ["Br", "8l", 0, 0.3098, 0.2845]], "relaxed_in": "r²SCAN+rVV10", "starting_structure": "a calculated one from the Materials Project"}, "ground_state": {"method": "r²SCAN+rVV10", "program": "our DFT code", "energy_above_hull_meV_per_atom": 0, "magnetic_order": "none"}, "notes_on_the_results": {"notes": ["The rest of the states lies in shells that aren't named, such as most elements' outer s, or in no orbital, as between the atoms. At the conduction-band bottom it is so large that the named shells are a poor description. Most metals' empty p shells aren't projected on, so their neighbours' counts and shares take in part of that weight."]}, "run_times": {"this_property": ["Our DFT code, r²SCAN+rVV10 single point with density of states (27 atoms, 4×4×4 k-mesh, 9×9×9 k-mesh for the density of states): 28 s on 16 vCPUs (AMD EPYC)."]}}